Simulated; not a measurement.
{"formula": "Zr6ON", "space_group": "P-31c", "property": "optical response and colour of a metal", "method": {"name": "r²SCAN", "program": "dft", "known_error": "In our tests on 21 metals, its reflectance near 633 nm missed the measured one by 4 percentage points in the median, but by 19 to 28 in copper, TiN and AuAl₂, and in an earlier test by 38 in VN."}, "notes": ["The spectrum is that of independent particles, without local fields or spin–orbit coupling. The free electrons' damping isn't calculated, but taken as 0.1 eV. The transitions between bands are smeared by 0.1 eV, and their lifetimes, which would smooth peaks and dips, are left out.", "A reflectance is a flat surface's at normal incidence, and the colour is that of its mirror reflection in daylight. They and ε are means over polarisations. The film is free-standing and has that mean ε, and the sunlight is AM1.5G. The sphere is far smaller than the wavelength, and a value for a range is a mean over photon energy.", "The lowest plasmon is taken as the first energy at which ε₁ rises through zero with an ε₂ under 2, or under 5 if that zero is sharp. The strongest peak of energy loss can lie far higher. Over 8 eV ε₁ often grazes zero, so the plasmon can be many eV wide, and another zero could have counted. Its energy hasn't been tested against measurement."], "values": {"unscreened_plasma_energy_of_free_electrons_eV": 2.05, "least_unscreened_plasma_energy_over_polarisations_eV": 1.81, "polarisation_of_plasmon_and_onset": "along c", "lowest_plasmon_eV": 14.08, "interband_onset_eV": null, "reflectance_percent": {"450 nm": 51, "550 nm": 51, "633 nm": 53, "650 nm": 53}, "permittivity_at_633_nm": {"ε1": 2.9, "ε2": 21}, "interband_ε2": {"0.5 eV": 59, "0.75 eV": 40, "1 eV": 33, "1.25 eV": 29, "1.5 eV": 24, "2 eV": 20, "3 eV": 13, "5 eV": 7.8}, "colour_CIELAB": {"L*": 77, "a*": 0, "b*": 1, "C*": 1}, "sunlight_absorbed_by_an_opaque_piece_percent": 45, "daylight_through_a_10_nm_film_percent": 23, "width_of_hyperbolic_range_eV": 0.0, "absorption_of_a_small_sphere_in_water_um2_per_um3": {"400 to 700 nm": 15, "700 to 1350 nm": 4.9}, "mean_interband_ε2_from_800_to_2500_nm": 35}, "structure": {"cell": {"a": 5.66, "c": 10.459}, "sites": [["Zr", "12i", 0.0108, 0.3311, 0.1232], ["O", "2c", "1/3", "2/3", 0.25], ["N", "2b", 0, 0, 0]], "relaxed_in": "r²SCAN", "starting_structure": "a calculated one from the Alexandria database"}, "ground_state": {"method": "r²SCAN", "program": "dft", "energy_above_hull_meV_per_atom": 0, "magnetic_order": "none"}, "notes_on_the_results": {"notes": ["The free electrons' plasma energy is 2.05 eV (1.8 across c and 2.4 along c). The plasmon is given for light polarised along c, where the crystal conducts best. That polarisation's ε₁ first rises through zero at 0.26 eV, but with an ε₂ of 133 that is too damped to count as a plasmon. The lowest zero that is sharp, or has little loss, is the plasmon at 14.08 eV.", "For light polarised along c, the ε₂ of the transitions between bands is already over 1 at 0.3 eV, the lowest energy that is looked at, so no onset is given. A clear window, in which it stays under 1 just above the plasmon, is looked for only where the plasmon lies under 5 eV.", "At 633 nm, by axis, ε is 5.7 + 21i across c and −2.8 + 20i along c. Depending on the polarisation, it reflects 51% across c and 56% along c, a contrast of 5 points.", "The absorption of a small sphere of it in water has no strong, clear peak between 0.5 and 5 eV, but rises to 53 μm² per μm³ by 5 eV. The sphere's plasmon needs ε₁ near −3.5 and a small ε₂.", "From 1.79 eV to 2.46 eV, ε₁ is negative for one polarisation and positive for another, and that is the widest of several such stretches. But to count as hyperbolic it has to be larger in size than ε₂ in both, and no such range is 0.05 eV wide. Within that stretch it comes nearest at 1.92 eV, where ε is 5.8 + 21i across c and −3.3 + 21i along c."]}, "run_times": {"this_property": ["r²SCAN single point with independent-particle optics (16 atoms, 320 k-points, 229 bands, k·p interpolation between the k-points): 48 s on 16 vCPUs (AMD EPYC)."]}}